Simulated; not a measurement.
{"formula": "NH4TlBr3", "space_group": "P1", "property": "Bader charges", "method": {"name": "r²SCAN+rVV10, with Bader's analysis of the density", "program": "our DFT code", "known_error": "In our tests on over 100 crystals, our DFT code's and VASP's mean charges of an element differed by 0.01 e in the median, and by about 0.3 e at most, in perchlorates, where our DFT code's match a calculation with all the electrons."}, "notes": ["Sites are numbered by element in the order of the structure's list, and are given only where an element's atoms differ by 0.05 e or more.", "A Bader charge is not an oxidation state: in a salt it's usually smaller, and in an alloy it also counts how the atoms share the space.", "Our own script averages the atoms' charges, and gives any maximum of the density on a bond between two like atoms of a non-metal or metalloid to those atoms.", "The values leave out spin–orbit coupling.", "The remaining notes are on the crystal's structure and ground state.", "The gap in r²SCAN+rVV10 is typically 20 to 30% too narrow, by our tests."], "caution": "The crystal's structure or ground state is in some doubt; see the notes after the results.", "values": {"mean_charges_e": {"Tl": 0.9, "N": -1.15, "H": 0.48, "Br": -0.56}, "charges_of_unlike_sites_e": {"Tl1": 0.7, "Tl2": 1.09, "Br1": -0.67, "Br2": -0.51, "Br3": -0.7, "Br4": -0.44, "Br5": -0.55, "Br6": -0.49}, "mean_basin_volumes_Å3": {"Tl": 28.1, "N": 16.0, "H": 3.2, "Br": 38.7}}, "structure": {"cell": {"a": 6.428, "b": 6.687, "c": 8.583, "alpha": 99, "beta": 99.72, "gamma": 95.68}, "sites": [["Tl", "1a", 0, 0, 0], ["Tl", "1a", 0.0072, 0.5023, 0.5217], ["N", "1a", 0.4471, 0.9813, 0.5363], ["N", "1a", 0.5141, 0.4898, 0.0176], ["H", "1a", 0.4036, 0.5362, 0.0852], ["H", "1a", 0.3383, 0.8883, 0.4451], ["H", "1a", 0.5007, 0.3317, 0.9926], ["H", "1a", 0.4336, 0.1325, 0.5323], ["H", "1a", 0.4234, 0.9531, 0.6473], ["H", "1a", 0.4878, 0.5452, -0.088], ["H", "1a", 0.665, 0.5444, 0.0788], ["H", "1a", 0.5987, 0.9538, 0.5249], ["Br", "1a", 0.1192, 0.6561, 0.2279], ["Br", "1a", 0.42, 0.4857, 0.5972], ["Br", "1a", 0.4799, 0.9724, 0.9315], ["Br", "1a", 0.7539, 0.2285, 0.3083], ["Br", "1a", 0.9377, 0.4042, 0.8064], ["Br", "1a", 0.9496, 0.8861, 0.6078]], "relaxed_in": "r²SCAN+rVV10", "starting_structure": "a calculated one from the Alexandria database"}, "ground_state": {"method": "r²SCAN+rVV10", "program": "our DFT code", "energy_above_hull_meV_per_atom": 21, "magnetic_order": "none"}, "notes_on_the_results": {"notes": ["The basins leave out 3% of the cell, where the density is under 0.001 electrons per bohr³.", "The remaining notes are on the crystal's structure and ground state.", "The crystal's relaxation moved far from the starting structure.", "The crystal's strongest bonds, judged by their lengths, formed layers before its relaxation, and now form a three-dimensional network."]}, "run_times": {"this_property": ["Our DFT code, r²SCAN+rVV10 single point with Bader charges (18 atoms, 120 k-points): 11 s on 16 vCPUs (AMD EPYC)."]}}